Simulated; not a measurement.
{"formula": "Ce6Mg23Si", "space_group": "Fm-3m", "property": "shifts of the vibrations at Γ with pressure", "method": {"name": "harmonic modes at Γ, from force constants by displacements in r²SCAN, in cells with 2% less and more volume, with the shape and atoms relaxed, in the same magnetic order", "program": "The DFT code, with our own scripts for the modes and their slopes", "known_error": "In our only test on a metal, Sb, the slope was nearly twice the measured one, while in 14 insulators without moments, half of 62 measured slopes, all under 10 cm⁻¹ per GPa, were met within 0.4."}, "notes": ["A Grüneisen parameter is −d ln ν/d ln V, and a slope is that times the frequency over the bulk modulus, both at zero pressure and 0 K.", "In our tests, two codes' Grüneisen parameters differed by up to 0.15 for lines above 170 cm⁻¹, and mostly by up to 0.4 for those from 90 to 150, and none under 90 was compared. For a line near 90 cm⁻¹ that pressure softens fast, they were −5.9 and −4.4.", "In our tests on 20 non-magnetic metals in r²SCAN, 1.5 times the k-points along each axis changed the highest line's Grüneisen parameter by 3% or less in 18, and by 10 and 14% in the other two.", "The k-points can move a metal's low modes far: in our tests a denser mesh raised one by half in one metal, and made a large imaginary one real in another.", "The remaining notes are on the crystal's structure and ground state.", "r²SCAN leaves the 4f electron of trivalent Ce at the Fermi level, which can make an insulator a metal. A partly filled 4f shell has several states in r²SCAN, and a calculation can end in one that is up to 0.1 eV per atom above the lowest.", "r²SCAN can give a metal moments that are too large, or that the real one lacks, and can choose the wrong order."], "caution": "Some of these results are doubtful; see the notes after them.", "values": {"highest_mode_slope_cm-1_per_GPa": 10.4, "highest_mode_gruneisen_parameter": 1.35, "least_gruneisen_parameter_of_modes_from_50_cm-1": 0.2, "modes": [{"frequency_cm-1": 56, "symmetry": "T1u", "allowed_in": "infrared", "gruneisen_parameter": 0.2, "slope_cm-1_per_GPa": 0.3, "kinetic_energy_and_motion": "Ce 83%; bends Ce₆Si groups"}, {"frequency_cm-1": 74, "symmetry": "T2g", "allowed_in": "Raman", "gruneisen_parameter": 0.8, "slope_cm-1_per_GPa": 1.5, "kinetic_energy_and_motion": "Ce 89%; bends Ce₆Si groups"}, {"frequency_cm-1": 82, "symmetry": "T2u", "allowed_in": "neither Raman nor infrared", "gruneisen_parameter": 1.0, "slope_cm-1_per_GPa": 2.1, "kinetic_energy_and_motion": "Ce 96%; bends Ce₆Si groups"}, {"frequency_cm-1": 84, "symmetry": "T1g", "allowed_in": "neither Raman nor infrared", "gruneisen_parameter": 1.3, "slope_cm-1_per_GPa": 2.8, "kinetic_energy_and_motion": "Ce 97%; turns Ce₆Si groups"}, {"frequency_cm-1": 88, "symmetry": "Eg", "allowed_in": "Raman", "gruneisen_parameter": 1.0, "slope_cm-1_per_GPa": 2.2, "kinetic_energy_and_motion": "Ce 93%; stretches Ce–Si antisymmetrically"}, {"frequency_cm-1": 94, "symmetry": "A1g", "allowed_in": "Raman", "gruneisen_parameter": 0.6, "slope_cm-1_per_GPa": 1.3, "kinetic_energy_and_motion": "Ce 99%; stretches Ce–Si symmetrically"}, {"frequency_cm-1": 106, "symmetry": "T1u", "allowed_in": "infrared", "gruneisen_parameter": 1.4, "slope_cm-1_per_GPa": 3.7, "kinetic_energy_and_motion": "Mg 73%, Ce 27%"}, {"frequency_cm-1": 115, "symmetry": "T2u", "allowed_in": "neither Raman nor infrared", "gruneisen_parameter": 1.4, "slope_cm-1_per_GPa": 4.1, "kinetic_energy_and_motion": "Mg 98%"}, {"frequency_cm-1": 135, "symmetry": "T1u", "allowed_in": "infrared", "gruneisen_parameter": 1.4, "slope_cm-1_per_GPa": 5.0, "kinetic_energy_and_motion": "Mg 79%, Ce 20%"}, {"frequency_cm-1": 138, "symmetry": "T2u", "allowed_in": "neither Raman nor infrared", "gruneisen_parameter": 1.1, "slope_cm-1_per_GPa": 4.1, "kinetic_energy_and_motion": "Mg 100%"}, {"frequency_cm-1": 142, "symmetry": "Eu", "allowed_in": "neither Raman nor infrared", "gruneisen_parameter": 1.0, "slope_cm-1_per_GPa": 3.7, "kinetic_energy_and_motion": "Mg 100%"}, {"frequency_cm-1": 147, "symmetry": "T2g", "allowed_in": "Raman", "gruneisen_parameter": 1.2, "slope_cm-1_per_GPa": 4.6, "kinetic_energy_and_motion": "Mg 89%"}, {"frequency_cm-1": 153, "symmetry": "T1u", "allowed_in": "infrared", "gruneisen_parameter": 1.2, "slope_cm-1_per_GPa": 4.7, "kinetic_energy_and_motion": "Mg 99%"}, {"frequency_cm-1": 158, "symmetry": "T1u", "allowed_in": "infrared", "gruneisen_parameter": 1.0, "slope_cm-1_per_GPa": 4.0, "kinetic_energy_and_motion": "Mg 99%"}, {"frequency_cm-1": 163, "symmetry": "T1g", "allowed_in": "neither Raman nor infrared", "gruneisen_parameter": 1.4, "slope_cm-1_per_GPa": 5.8, "kinetic_energy_and_motion": "Mg 99%"}, {"frequency_cm-1": 170, "symmetry": "T2g", "allowed_in": "Raman", "gruneisen_parameter": 1.27, "slope_cm-1_per_GPa": 5.6, "kinetic_energy_and_motion": "Mg 100%"}, {"frequency_cm-1": 170, "symmetry": "Eg", "allowed_in": "Raman", "gruneisen_parameter": 1.71, "slope_cm-1_per_GPa": 7.5, "kinetic_energy_and_motion": "Mg 93%"}, {"frequency_cm-1": 173, "symmetry": "Eu", "allowed_in": "neither Raman nor infrared", "gruneisen_parameter": 1.25, "slope_cm-1_per_GPa": 5.6, "kinetic_energy_and_motion": "Mg 100%"}, {"frequency_cm-1": 181, "symmetry": "T2g", "allowed_in": "Raman", "gruneisen_parameter": 1.52, "slope_cm-1_per_GPa": 7.1, "kinetic_energy_and_motion": "Mg 99%"}, {"frequency_cm-1": 182, "symmetry": "A2u", "allowed_in": "neither Raman nor infrared", "gruneisen_parameter": 1.18, "slope_cm-1_per_GPa": 5.5, "kinetic_energy_and_motion": "Mg 100%"}, {"frequency_cm-1": 183, "symmetry": "A1g", "allowed_in": "Raman", "gruneisen_parameter": 1.27, "slope_cm-1_per_GPa": 6.0, "kinetic_energy_and_motion": "Mg 99%"}, {"frequency_cm-1": 192, "symmetry": "T1u", "allowed_in": "infrared", "gruneisen_parameter": 1.39, "slope_cm-1_per_GPa": 6.9, "kinetic_energy_and_motion": "Mg 99%"}, {"frequency_cm-1": 203, "symmetry": "T1u", "allowed_in": "infrared", "gruneisen_parameter": 1.5, "slope_cm-1_per_GPa": 7.8, "kinetic_energy_and_motion": "Mg 99%"}, {"frequency_cm-1": 207, "symmetry": "A1g", "allowed_in": "Raman", "gruneisen_parameter": 1.45, "slope_cm-1_per_GPa": 7.7, "kinetic_energy_and_motion": "Mg 100%"}, {"frequency_cm-1": 209, "symmetry": "T1g", "allowed_in": "neither Raman nor infrared", "gruneisen_parameter": 1.3, "slope_cm-1_per_GPa": 7.0, "kinetic_energy_and_motion": "Mg 99%"}, {"frequency_cm-1": 210, "symmetry": "A2u", "allowed_in": "neither Raman nor infrared", "gruneisen_parameter": 1.28, "slope_cm-1_per_GPa": 6.9, "kinetic_energy_and_motion": "Mg 100%"}, {"frequency_cm-1": 214, "symmetry": "T2u", "allowed_in": "neither Raman nor infrared", "gruneisen_parameter": 1.6, "slope_cm-1_per_GPa": 8.8, "kinetic_energy_and_motion": "Mg 99%"}, {"frequency_cm-1": 226, "symmetry": "Eg", "allowed_in": "Raman", "gruneisen_parameter": 1.27, "slope_cm-1_per_GPa": 7.4, "kinetic_energy_and_motion": "Mg 100%"}, {"frequency_cm-1": 236, "symmetry": "T1u", "allowed_in": "infrared", "gruneisen_parameter": 1.43, "slope_cm-1_per_GPa": 8.7, "kinetic_energy_and_motion": "Mg 87%"}, {"frequency_cm-1": 238, "symmetry": "T2g", "allowed_in": "Raman", "gruneisen_parameter": 1.33, "slope_cm-1_per_GPa": 8.1, "kinetic_energy_and_motion": "Mg 100%"}, {"frequency_cm-1": 241, "symmetry": "T1u", "allowed_in": "infrared", "gruneisen_parameter": 0.83, "slope_cm-1_per_GPa": 5.2, "kinetic_energy_and_motion": "Si 78%; stretches Ce–Si antisymmetrically"}, {"frequency_cm-1": 245, "symmetry": "T2u", "allowed_in": "neither Raman nor infrared", "gruneisen_parameter": 1.38, "slope_cm-1_per_GPa": 8.7, "kinetic_energy_and_motion": "Mg 99%"}, {"frequency_cm-1": 249, "symmetry": "A2u", "allowed_in": "neither Raman nor infrared", "gruneisen_parameter": 1.23, "slope_cm-1_per_GPa": 7.9, "kinetic_energy_and_motion": "Mg 100%"}, {"frequency_cm-1": 292, "symmetry": "T1u", "allowed_in": "infrared", "gruneisen_parameter": 1.34, "slope_cm-1_per_GPa": 10.1, "kinetic_energy_and_motion": "Mg 100%"}, {"frequency_cm-1": 300, "symmetry": "Eu", "allowed_in": "neither Raman nor infrared", "gruneisen_parameter": 1.35, "slope_cm-1_per_GPa": 10.4, "kinetic_energy_and_motion": "Mg 100%"}], "bulk_modulus_GPa": 39}, "structure": {"cell": {"a": 14.574}, "sites": [["Ce", "24e", 0.2962, 0, 0], ["Mg", "4a", 0, 0, 0], ["Mg", "24d", 0, 0.25, 0.25], ["Mg", "32f", 0.122, 0.122, 0.122], ["Mg", "32f", 0.3284, 0.3284, 0.3284], ["Si", "4b", 0.5, 0.5, 0.5]], "relaxed_in": "r²SCAN", "starting_structure": "a measured one from the Crystallography Open Database"}, "ground_state": {"method": "r²SCAN", "program": "dft", "energy_above_hull_meV_per_atom": 0, "magnetic_order": "ferromagnetic", "kind_of_order_is_decided_in_this_method": false}, "notes_on_the_results": {"notes": ["If it's really a metal, free electrons largely hide the infrared lines.", "Its stability wasn't tested further by a spectrum from frozen waves.", "The remaining notes are on the crystal's structure and ground state.", "The magnetic order is undecided, since the lowest states are too close to rank with confidence."]}, "run_times": {"this_property": ["r²SCAN relaxation in a fixed cell, 3 runs (30 atoms, 5×5×5 k-mesh, spin-polarised, 3 steps): 2.3 to 4.1 min each on 16 vCPUs (Intel Xeon), summing to 9.8 min.", "r²SCAN finite-difference Γ-point phonons with their ground state, 3 runs (30 atoms, 5×5×5 k-mesh, spin-polarised): 49 to 57 min each on 16 vCPUs (Intel Xeon), summing to 2.7 h.", "Together these used 45 vCPU-hours."]}}